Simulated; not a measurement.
{"series": "Core levels after adsorption of substituted benzenes on α-cristobalite SiO₂(101) with 4.9 single silanols per nm²", "what_changes": "the substituent", "about": "These values are gathered from the members' own records, and the series may have further members that aren't given here. A pair of members is compared in the methods that have both. The methods disagree on it if two put it in opposite orders, each by more than any stated margin, and it's otherwise too close to tell if one is within that margin. Signs are counted likewise. A percentage is null where the mean size is within the margin. Agreement between methods doesn't show that they're right.", "quantities": [{"quantity": "shift of the named atom's line from the free molecule's, in eV", "methods_and_checks": ["Plane-wave PAW DFT in VASP 6.6.1, as the difference of total energies with and without a core hole, corrected on a surface for the hole's periodic images. Each functional takes the same structure, which r²SCAN+rVV10 in our DFT code relaxed, mostly from a learned potential's proposal. Each element's binding energies are tied to one measured line, so the functionals' agreement on their size shows little, and it's their changes between members that test them. The runs have a frozen core, and on our test molecules r²SCAN's 2p shifts of Al, Si, P and S were on average 6 to 7% larger than all-electron PySCF's, by up to 0.6 eV, and some metals' were off by as large a share or more. A small shift whose initial- and final-state parts nearly cancel can be off by a larger one. A member with unlike atoms of an element gives the sort that its note names. Unless the quantity names an element, that atom can be of another element from one member to the next, as the one that binds comes first. Outside metals each face has its own zero, its vacuum level, so a change of binding energy between faces includes that of their potentials, and spectra wouldn't show it as it stands. Members can differ in their site and coverage, and their own records have the known errors."], "members": [{"member": "aniline", "note": "1s of N in aniline (which has no bond to the surface), bonded to 2 H and C; counted from free aniline's N bonded to 2 H and C; its sort is unchecked against measurements", "r²SCAN": 0.01, "HSE06": 0.02, "PBEsol": -0.01}, {"member": "PhSH", "note": "2p3/2 of S in PhSH (which has no bond to the surface), bonded to H and C; counted from free PhSH's S bonded to H and C; its sort is unchecked against measurements", "r²SCAN": -0.17, "HSE06": -0.17, "PBEsol": -0.21}, {"member": "benzaldehyde", "note": "1s of O in benzaldehyde (which has no bond to the surface), bonded to C; counted from free benzaldehyde's O bonded to C; its sort is unchecked against measurements", "r²SCAN": 0.56, "HSE06": 0.55, "PBEsol": 0.53}], "agreement": {"margin": 0.1, "all methods": {"on_each_member's_sign": {"agree": 2, "disagree": 0, "too_close_to_tell": 1}, "on_each_pair's_order": {"agree": 3, "disagree": 0}}, "HSE06 against r²SCAN": {"on_each_member's_sign": {"agree": 2, "disagree": 0, "too_close_to_tell": 1}, "on_each_pair's_order": {"agree": 3, "disagree": 0}, "mean_difference": 0.0, "mean_absolute_difference_as_percent_of_the_mean_size": 2.7, "mean_absolute_difference_in_changes_between_members_as_percent_of_their_mean_size": 2.7}, "PBEsol against r²SCAN": {"on_each_member's_sign": {"agree": 2, "disagree": 0, "too_close_to_tell": 1}, "on_each_pair's_order": {"agree": 3, "disagree": 0}, "mean_difference": -0.03, "mean_absolute_difference_as_percent_of_the_mean_size": 12.2, "mean_absolute_difference_in_changes_between_members_as_percent_of_their_mean_size": 2.7}}}, {"quantity": "C 1s binding energy from the clean face's vacuum level, in eV", "methods_and_checks": ["Plane-wave PAW DFT in VASP 6.6.1, as the difference of total energies with and without a core hole, corrected on a surface for the hole's periodic images. Each functional takes the same structure, which r²SCAN+rVV10 in our DFT code relaxed, mostly from a learned potential's proposal. Each element's binding energies are tied to one measured line, so the functionals' agreement on their size shows little, and it's their changes between members that test them. The runs have a frozen core, and on our test molecules r²SCAN's 2p shifts of Al, Si, P and S were on average 6 to 7% larger than all-electron PySCF's, by up to 0.6 eV, and some metals' were off by as large a share or more. A small shift whose initial- and final-state parts nearly cancel can be off by a larger one. A member with unlike atoms of an element gives the sort that its note names. Unless the quantity names an element, that atom can be of another element from one member to the next, as the one that binds comes first. Outside metals each face has its own zero, its vacuum level, so a change of binding energy between faces includes that of their potentials, and spectra wouldn't show it as it stands. Members can differ in their site and coverage, and their own records have the known errors."], "members": [{"member": "aniline", "note": "1s of C in aniline (which has no bond to the surface), bonded to 2 C and N; its sort is unchecked against measurements", "r²SCAN": 291.54, "HSE06": 291.61, "PBEsol": 291.57}, {"member": "PhSH", "note": "1s of C in PhSH (which has no bond to the surface), bonded to 2 C and S; its sort is unchecked against measurements", "r²SCAN": 291.15, "HSE06": 291.21, "PBEsol": 291.22}, {"member": "benzaldehyde", "note": "1s of C in benzaldehyde (which has no bond to the surface), bonded to H, O and C; its own record has a doubt; its sort is unchecked against measurements. Its energy was slow to settle, probably as electrons drifted into a level that the hole pulls down, so every functional's value may include some or all of that transfer.", "HSE06": 293.54, "PBEsol": 293.16}]}]}